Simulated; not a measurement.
{"formula": "AgCuPdF6", "space_group": "P4_2nm", "property": "magnetic ground state among collinear orders", "method": {"name": "r²SCAN+U (U = 3 eV on Cu)", "program": "dft", "known_error": "It can choose the wrong order, or give one to a crystal that really has none, and on three antiferromagnets of divalent Cu in our tests, r²SCAN with a U made the strongest coupling 1.3 to 1.9 times the measured one. Its competing phases and elements may have used one too. Put on one zero, their energies agreed within 0.13 meV per atom in nine of ten, but about one magnetic run in fifty ended in another state."}, "notes": ["The moments are spins alone, and a site's is that within a sphere whose radius is about 0.4 of its atom's shortest bond.", "The polarisation is averaged over about 0.1 eV, and is negative since it favours the spin of the negative moments."], "caution": "Some of these results are doubtful; see the notes after them.", "values": {"magnetic_order": "ferrimagnetic", "kind_of_order_is_decided_in_this_method": true, "net_moment_μB_per_formula_unit": 0.0, "site_moments_μB": {"Ag": 0.33, "Cu": 0.77, "Pd": -1.01}, "spin_polarisation_at_fermi_level_percent": -100, "whole_band_gap_of_the_insulating_spin_eV": 1.9, "list_of_orders": [{"order": "the ground state's order (spins opposed in all of the Cu–Pd pairs at 3.44 Å, all at 3.79 Å and none of the Cu–Cu pairs at 6.12 Å)", "energy_meV_per_magnetic_atom": 0}, {"order": "spins opposed in none of the Cu–Pd pairs at 3.44 Å, all at 3.79 Å and all of the Cu–Cu pairs at 6.12 Å", "energy_meV_per_magnetic_atom": 4.2}, {"order": "spins opposed in half of the Cu–Pd pairs at 3.44 Å, half at 3.79 Å and all of the Cu–Cu pairs at 6.12 Å", "energy_meV_per_magnetic_atom": 24}]}, "structure": {"cell": {"a": 4.838, "c": 10.147}, "sites": [["Ag", "2a", 0, 0, 0], ["Cu", "2a", 0, 0, 0.3339], ["Pd", "2a", 0, 0, 0.6729], ["F", "4c", 0.1864, 0.1864, 0.5043], ["F", "4c", 0.2047, 0.2047, 0.1821], ["F", "4c", 0.223, 0.223, 0.8247]], "relaxed_in": "r²SCAN+U (U = 3 eV on Cu)", "starting_structure": "a calculated one from the Alexandria database"}, "ground_state": {"method": "r²SCAN+U", "program": "dft", "energy_above_hull_meV_per_atom": 65}, "notes_on_the_results": {"notes": ["By their coarse meshes of k-points, the list's energies can be several meV off.", "Spins are opposed in all of the Cu–Pd pairs at 3.44 Å and in all at 3.79 Å.", "This is the lowest state found from 37 collinear starts. The list's distances and energies, per Cu or Pd atom, are from rougher runs with fewer k-points, on the structure relaxed from parallel spins. Some spins of a parallel start turned over by themselves, so there is no relaxed parallel state to compare with. One of the rougher runs did end with its spins parallel on Cu and Pd with Ag opposed, at +50 on the list's scale. The list leaves out further states, from +30 up.", "The electrons with a U may settle in several states, and this is the lowest that a search found in this cell.", "It is a half-metal, with its gap in the spin of the positive moments.", "The crystal comes out as a metal with its U, which suits insulators: a U favours moments, and an order of charges or orbitals that would open a gap can be missed."]}}